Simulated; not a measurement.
{"formula": "BaRh2IrGa4", "space_group": "R-3m", "property": "orbital make-up of the electronic states", "method": {"name": "r²SCAN, with Löwdin's projections of the states", "program": "our DFT code", "known_error": "In our tests on 61 crystals, our DFT code and VASP agreed within 0.05 eV on a centre and 1 point on a share nine times in ten, but another choice of orbitals often changes a share by 10 to 60% of itself, and typically moves a centre by 0.1 eV, or by 0.3 for an early metal's d and 0.7 for a metal's p."}, "notes": ["Our DFT code projects the states on free atoms' orbitals, made orthogonal by Löwdin's method, and our own script averages over energy, so counts and shares are approximate.", "A shell's centre is the mean energy of the middle 80% of its filled states, over all its element's atoms, and its marks are the means around their 10% and 90% points. Its count includes its share of the bonds, so a formally empty shell has one too.", "Energies are from the Fermi level, and states are counted down to −12 eV, or −17 for Ba 5p, Ga 4s and Ga 4p. A shell may have gaps between its marks, so its centre is a mean and needn't be a level. Weight in a distant band can pull a mark far out, and the centre too.", "Densities of states are of both spins, and are converged to about 5%, except beside narrow peaks and in dips. Those at the Fermi level are averaged over about 0.1 eV, so beside a steep edge they take in its tail.", "The rest of the states lies in shells that aren't named, such as most elements' outer s, or in no orbital, as between the atoms. Most metals' empty p shells aren't projected on, so their neighbours' counts and shares take in part of that weight.", "The empty d shell of Ba is projected on for the shares, and not for the counts.", "The d shell of Ba is wide enough to take in part of the neighbours' states, so its weight at the Fermi level can be too high.", "These states are calculated without spin–orbit coupling, which would split Ba 5p and Ir 5d."], "structure": {"cell": {"a": 4.222, "c": 29.252}, "sites": [["Ba", "3a", 0, 0, 0], ["Rh", "6c", 0, 0, 0.2257], ["Ir", "3b", 0, 0, 0.5], ["Ga", "6c", 0, 0, 0.1345], ["Ga", "6c", 0, 0, 0.4125]], "relaxed_in": "r²SCAN", "starting_structure": "a calculated one from the Alexandria database"}, "values": {"filled_shells": {"Ba 5p": {"electrons_per_atom": 5.9, "centre_eV": -13.62, "lower_mark_eV": -13.9, "upper_mark_eV": -13.1}, "Rh 4d": {"electrons_per_atom": 8.4, "centre_eV": -2.53, "lower_mark_eV": -4.9, "upper_mark_eV": -1.1}, "Ir 5d": {"electrons_per_atom": 8.1, "centre_eV": -3.16, "lower_mark_eV": -6.0, "upper_mark_eV": -1.2}, "Ga 4s": {"electrons_per_atom": 1.1, "centre_eV": -6.84, "lower_mark_eV": -9.6, "upper_mark_eV": -2.4}, "Ga 4p": {"electrons_per_atom": 2.2, "centre_eV": -3.55, "lower_mark_eV": -8.4, "upper_mark_eV": -0.6}}, "states_at_the_fermi_level_per_eV_per_atom": 0.41, "mean_states_per_eV_per_atom_in_ranges_from_the_fermi_level": {"−1.5 to 0 eV": 0.62, "−0.3 to 0 eV": 0.4, "0 to 0.3 eV": 0.4, "0 to 1.5 eV": 0.37}, "shares_at_the_fermi_level_percent": {"Ga 4p": 28, "Rh 4d": 28, "Ba 5d": 23, "Ir 5d": 11, "Ga 4s": 3, "the rest": 7}, "states_at_the_fermi_level_per_eV_per_atom_of_its_element": {"Ba 5d": 0.77, "Rh 4d": 0.46, "Ir 5d": 0.37, "Ga 4s": 0.022, "Ga 4p": 0.23}}, "ground_state": {"method": "r²SCAN", "program": "our DFT code", "energy_above_hull_meV_per_atom": 94, "magnetic_order": "none"}, "notes_on_the_results": {"notes": ["Within 1.5 eV of the Fermi level the density of states, per eV and atom and averaged over about 0.1 eV, is highest (1.28) at the lower end of that range. Within 1.5 eV of the Fermi level it is lowest (0.24) at +1.20 eV."]}, "run_times": {"this_property": ["Our DFT code, r²SCAN single point with density of states, 2 runs (8 atoms, 10×10×10 k-mesh, 18×18×18 k-mesh for the density of states): 26 to 41 s each on 16 vCPUs (AMD EPYC).", "Of these, the runs added for the analysis of the shells (methods run: r²SCAN) used 6.9 vCPU-minutes.", "Of these, the runs added for the analysis of the Fermi level (methods run: r²SCAN) used 11 vCPU-minutes.", "A calculation may also rest on runs that weren't added for it."]}}